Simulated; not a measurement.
{"molecule": "Ti(OMe)4(SMe2)", "what": "How (dimethyl sulfide)tetramethoxotitanium ionises, takes up an electron and breaks into ions, in the gas", "formula": "C6H18O4STi", "ligands": {"OMe": "methoxo", "SMe2": "dimethyl sulfide"}, "about": "Each species is calculated as one molecule in vacuum, in its lowest form found. Molecules are chosen to fill series, and some have never been made.", "series": ["The ions of M(OMe)4(SMe2), in the gas", "The ions of Ti(SMe2)X4, in the gas", "The ions of Ti(OMe)4L (L neutral), in the gas", "Ions by the loss of OMe from M(OMe)4(SMe2), in the gas", "Ions by the loss of X from Ti(SMe2)X4, in the gas", "Ions by the loss of OMe from Ti(OMe)4L (L neutral), in the gas", "Ions by the loss of SMe2 from M(OMe)4(SMe2), in the gas", "Ions by the loss of SMe2 from Ti(SMe2)X4, in the gas", "Ions by the loss of L from Ti(OMe)4L (L neutral), in the gas"], "method": {"program": "PySCF 2.15.1, with density fitting. Our own code converges most of its orbitals, by direct minimisation, moves the atoms, and does some of its sums in a faster order.", "structures": "Relaxed in ωB97X-D3(BJ) and def2-TZVP (def2-SVP on C and H past 12 atoms), with core potentials beyond Kr, and with diffuse s and p functions for an anion. Differences of its forces gave the harmonic vibrations. Hirshfeld's charges and spins rest on spherical, spin-restricted Hartree–Fock atoms in their ground configurations, with fractional fillings.", "search": "A neutral's shapes, conformers and spins were searched with the learned potential OrbMol-v2, and then with DFT. Each ion was relaxed in its likely spins, first in def2-SVP, from the neutral's structure, from forms that the potential proposed and, with up to 8 atoms, from stretched and bent ones. It's the lowest form that any start reached, even if its bonds changed. Other isomers weren't searched for, and may lie lower. For Ti(OMe)3(SMe2)⁻, a low form with other bonds that the search had passed over was then tried in ωB97M-V. DFT then also relaxed Ti(OMe)3(SMe2)⁻ from the potential's forms with an S–C bond of the dimethyl sulfide broken. No neutral had such a start, so an affinity to one of those forms includes the energy of its change of bonds. Whatever its spin, such a further form is given only if, with the shared terms, it's over 0.05 eV below the first in ωB97M-V, and below it in another functional too.", "energies": "Differences of single points on those structures, with all electrons and scalar relativity (X2C), in x2c-TZVPPall with diffuse s, p and d functions (on H, x2c-TZVPall with a diffuse s). Each electronic state is the lowest found in ωB97X-D3(BJ), and the other methods start from it. Open shells are unrestricted, and so is a singlet where that was found to lower it. The main method is ωB97M-V, whose VV10 term is added after convergence, and B2GP-PLYP is a double hybrid. Each species has the spin that is lowest in ωB97M-V, unless all three other functionals put another lower. PBE0, and r²SCAN more so, tend to spread a hole or an extra electron too widely, which makes such ions too stable. An anion counts only if it holds its electron, in ωB97M-V and at its own structure, since the energy of one that doesn't depends on the basis.", "shared_terms": "Every method's value includes the same spin–orbit shift, from two-component X2C with Boettger's screening, in a split-valence basis, with 30% exact and 70% non-collinear Slater exchange, whose spin part is scaled where a transition metal's spin would otherwise change. In tests that scaling itself lowered a state by up to 0.14 eV (2% of an ionisation energy), and which states had it isn't recorded. The shift can also miss much of a degenerate level's lowering, which matters most in small radicals of heavy metals. Adiabatic values and thresholds are for 0 K, with the same unscaled zero-point energies. Vertical ones have none. An affinity is positive where the anion lies below the neutral.", "neutrals_whose_search_was_refined_in_PBE0-D3(BJ)_in_dft": ["Ti(OMe)4(SMe2)", "OCH3", "Ti(OMe)4", "Me2S"]}, "checks_against_measurements": ["On 24 measured vertical ionisation energies of transition metals' compounds (d⁰ and d¹⁰ halides and oxides, metallocenes and two carbonyls), ωB97M-V is off by a mean of 0.22 eV (2.3%), which passes the limit of 5% that was set beforehand, as do its trends. It had no case like this one, so this counts as unchecked.", "On 23 measured adiabatic ionisation energies of transition metals' compounds (small oxides, carbonyls, Cp compounds and three monofluorides), ωB97M-V is off by a mean of 0.22 eV (2.9%), which passes the limit of 5% that was set beforehand, as do its trends. It had no case like this one, so this counts as unchecked.", "On 36 measured adiabatic electron affinities of transition metals' compounds (mostly oxides and carbonyls, with only two halides), ωB97M-V is off by a mean of 0.20 eV (9.8%), which passes the limit of 12% that was set beforehand, as do its trends. It had no case like this one, so this counts as unchecked.", "On 14 measured vertical detachment energies (two thirds of them of metal halides' closed-shell anions), ωB97M-V is off by a mean of 0.13 eV (2.7%), but that is too few to judge. It gave no value for 1 more. Its mean signed error is -2.0%, and its largest is 0.22 eV. Its differences between related molecules are 17% off, and 5 of the 5 that are clearly not zero have the right sign. The other methods' mean errors are PBE0-D3(BJ) 11.1% on 14, r²SCAN-D4 15.0% on 14, B2GP-PLYP-D3(BJ) 5.4% on 14, CCSD(T) 1.2% on 14.", "On 16 measured thresholds of dissociative ionisation (of halomethanes, three hydrides and three carbonyls), ωB97M-V is off by a mean of 0.25 eV (2.1%), which passes the limit of 3% that was set beforehand, as do its trends. It had no case like this one, so this counts as unchecked.", "Vertical affinities and the other thresholds have no check of their own."], "check_of_the_search": "120 of these molecules, of up to 25 atoms, were drawn at random and calculated again from other starts, with twice the search. Of 63 main-group ones, 59 kept their ionisation energies and adiabatic affinity within 0.05 eV (about 0.5% of an ionisation energy), and in 1 a value changed by over 0.2 eV or only one search found the ion. Of 57 with a transition metal, 54 kept their ionisation energies and adiabatic affinity within 0.05 eV (about 0.5% of an ionisation energy), and in none a value changed by over 0.2 eV or only one search found the ion.", "check_in_a_second_code": "Psi4 1.11 repeated ωB97M-V's single points for 56 small molecules drawn at random, from its own first guess and with no search for the electronic state. Of 99 adiabatic ionisation energies and affinities, 88 agree within 0.02 eV (about 0.2% of an ionisation energy, or 1% of an affinity), and 9 differ by over 0.1 eV. In 8 of those Psi4's total energies are the higher, as they would be if it stopped in a higher state. The median difference is 0.3 meV. ", "doubts": ["For 53 smaller compounds of Ti(IV), ωB97M-V's adiabatic affinities were a median 0.24 eV (14%) above CCSD(T)'s, its covalent bond energies 0.31 eV (8%) below, and its thresholds of attachment 0.37 eV (15%) below. The double hybrid's medians were within about 0.1 eV."], "ionisation": {"vertical_ionisation_energy": {"eV": {"ωB97M-V": 8.71, "PBE0-D3(BJ)": 8.33, "r²SCAN-D4": 7.99, "B2GP-PLYP-D3(BJ)": 8.6}, "agreement": "They agree on its sign, and span 0.72 eV (8% of ωB97M-V's).", "of_which_eV": {"spin–orbit": 0.0}}, "adiabatic_ionisation_energy": {"the_ion_is": "rearranged", "eV": {"ωB97M-V": 7.66, "PBE0-D3(BJ)": 7.45, "r²SCAN-D4": 7.37, "B2GP-PLYP-D3(BJ)": 7.58}, "agreement": "They agree on its sign, and span 0.29 eV (4% of ωB97M-V's).", "of_which_eV": {"zero-point": 0.0, "spin–orbit": 0.0}}, "the_ion's_relaxation_from_the_neutral's_structure_in_ωB97M-V_eV": -1.06, "the_orbital_that_is_emptied_in_ωB97M-V": {"percent_on": {"S 3p": 64, "O 2p": 20, "H 1s": 10}, "rms_radius_Å": 2.1, "without_that_electron_it_is_a": "doublet"}, "notes": ["Ti(OMe)4(SMe2)⁺ has 1 stretched or broken Ti–S bond (3.69 Å). Without the long bond, its pieces are C4H12O4Ti (Hirshfeld charge +0.32) and C2H6S (Hirshfeld charge +0.68). They share the spin, and are closest at O and S (2.35 Å). DFT tends to favour such a sharing of the charge falsely.", "A spectrum is unlikely to show the adiabatic value, since that form is so unlike the neutral, and a barrier may lie between them.", "In the search's def2-SVP, the lowest form with the neutral's bonds is a doublet 0.1 eV higher, which may not be a minimum."]}, "attachment": {"adiabatic_electron_affinity": {"eV": {"ωB97M-V": 0.62, "PBE0-D3(BJ)": 0.39, "r²SCAN-D4": 0.13, "B2GP-PLYP-D3(BJ)": 0.25}, "agreement": "They agree on its sign, and span 0.49 eV (79% of ωB97M-V's).", "of_which_eV": {"zero-point": 0.11, "spin–orbit": 0.0}}, "anion's_vertical_detachment_energy": {"eV": {"ωB97M-V": 1.34, "PBE0-D3(BJ)": 1.09, "r²SCAN-D4": 0.7, "B2GP-PLYP-D3(BJ)": 0.93}, "agreement": "They agree on its sign, and span 0.64 eV (48% of ωB97M-V's).", "of_which_eV": {"spin–orbit": 0.0}}, "the_extra_electron's_orbital_in_the_relaxed_anion_in_ωB97M-V": {"percent_on": {"Ti 3d": 85, "O 2p": 6, "beyond the free atoms' filled and partly filled shells": 6}, "rms_radius_Å": 1.2, "without_that_electron_it_is_a": "singlet"}, "notes": ["At the neutral's structure, Ti(OMe)4(SMe2)⁻ isn't bound in these calculations, so no vertical affinity is given."]}, "breaking": {"a_threshold_is": "The least energy that an electron has to bring, for two parts at rest in their lowest forms. An ion can appear later than that, since no barrier or rate of breaking is calculated, and attachment happens only at the molecule's resonances, which aren't calculated either. A negative threshold means that the step gives out energy. To break a bond into neutrals or an ion pair, an electron usually has to excite the molecule first, which can take several eV more than the energy given. Only the breaks that are listed were calculated, and another, such as one within a ligand or the loss of H2 or HX, may need less.", "breaks": [{"parts": [{"species": "Ti(OMe)3(SMe2)", "name": "(dimethyl sulfide)trimethoxotitanium", "spins": {"Ti(OMe)3(SMe2)": "doublet", "Ti(OMe)3(SMe2)⁺": "singlet", "Ti(OMe)3(SMe2)⁻": "singlet"}, "in_ωB97M-V_eV": {"adiabatic ionisation energy": 5.11, "adiabatic electron affinity, to Ti(OMe)3(SMe2)⁻ (rearranged)": 2.03}, "notes": ["Ti(OMe)3(SMe2)⁻ has 1 stretched or broken C–S bond (4.00 Å) and 1 new Ti–C contact at a bonding distance (2.14 Å).", "In ωB97M-V a singlet form of Ti(OMe)3(SMe2)⁻ with its dimethyl sulfide whole, in loosely held pieces, lies 1.98 eV higher at 0 K, and gives an affinity of 0.05 eV. In the search's def2-SVP, the lowest form with the neutral's bonds is a triplet 2.2 eV above the lowest of all, and may not be a minimum."]}, {"species": "OCH3", "name": "methoxy radical", "spins": {"OCH3": "doublet", "OCH3⁺": "singlet", "OCH3⁻": "singlet"}, "in_ωB97M-V_eV": {"adiabatic ionisation energy, to OCH3⁺ (rearranged)": 7.17, "adiabatic electron affinity": 1.46}, "notes": ["OCH3⁺ has 1 stretched or broken C–H bond (1.89 Å) and 1 new O–H contact at a bonding distance (0.98 Å).", "In the search's def2-SVP, the lowest form with the neutral's bonds is a triplet 3.5 eV higher, which may not be a minimum."]}], "thresholds": [{"bond dissociation energy at 0 K": "Ti(OMe)4(SMe2) → Ti(OMe)3(SMe2) + OCH3", "eV": {"ωB97M-V": 3.75, "PBE0-D3(BJ)": 3.75, "r²SCAN-D4": 4.07, "B2GP-PLYP-D3(BJ)": 4.12}, "agreement": "They agree on its sign, and span 0.37 eV (10% of ωB97M-V's).", "of_which_eV": {"zero-point": -0.18, "spin–orbit": 0.0}}, {"dissociative ionisation": "e⁻ + Ti(OMe)4(SMe2) → Ti(OMe)3(SMe2)⁺ + OCH3 + 2 e⁻", "eV": {"ωB97M-V": 8.87, "PBE0-D3(BJ)": 8.65, "r²SCAN-D4": 8.7, "B2GP-PLYP-D3(BJ)": 8.78}, "agreement": "They agree on its sign, and span 0.22 eV (2% of ωB97M-V's).", "of_which_eV": {"zero-point": -0.12, "spin–orbit": 0.0}, "dissociation_energy_of_Ti(OMe)4(SMe2)⁺_into_these_in_ωB97M-V_eV": 1.21}, {"dissociative ionisation": "e⁻ + Ti(OMe)4(SMe2) → Ti(OMe)3(SMe2) + OCH3⁺ (rearranged) + 2 e⁻", "eV": {"ωB97M-V": 10.93, "PBE0-D3(BJ)": 11.11, "r²SCAN-D4": 11.51, "B2GP-PLYP-D3(BJ)": 11.29}, "agreement": "They agree on its sign, and span 0.58 eV (5% of ωB97M-V's).", "of_which_eV": {"zero-point": -0.07, "spin–orbit": 0.0}, "dissociation_energy_of_Ti(OMe)4(SMe2)⁺_into_these_in_ωB97M-V_eV": 3.27}, {"dissociative attachment": "e⁻ + Ti(OMe)4(SMe2) → Ti(OMe)3(SMe2)⁻ (rearranged) + OCH3", "eV": {"ωB97M-V": 1.72, "PBE0-D3(BJ)": 1.71, "r²SCAN-D4": 1.6, "B2GP-PLYP-D3(BJ)": 1.85}, "agreement": "They agree on its sign, and span 0.25 eV (15% of ωB97M-V's).", "of_which_eV": {"zero-point": -0.26, "spin–orbit": 0.0}, "dissociation_energy_of_Ti(OMe)4(SMe2)⁻_into_these_in_ωB97M-V_eV": 2.34}, {"dissociative attachment": "e⁻ + Ti(OMe)4(SMe2) → Ti(OMe)3(SMe2) + OCH3⁻", "eV": {"ωB97M-V": 2.29, "PBE0-D3(BJ)": 2.37, "r²SCAN-D4": 2.68, "B2GP-PLYP-D3(BJ)": 2.62}, "agreement": "They agree on its sign, and span 0.39 eV (17% of ωB97M-V's).", "of_which_eV": {"zero-point": -0.21, "spin–orbit": 0.0}, "dissociation_energy_of_Ti(OMe)4(SMe2)⁻_into_these_in_ωB97M-V_eV": 2.91}, {"ion pair": "e⁻ + Ti(OMe)4(SMe2) → Ti(OMe)3(SMe2)⁺ + OCH3⁻ + e⁻", "eV": {"ωB97M-V": 7.4, "PBE0-D3(BJ)": 7.28, "r²SCAN-D4": 7.31, "B2GP-PLYP-D3(BJ)": 7.28}, "agreement": "They agree on its sign, and span 0.12 eV (2% of ωB97M-V's).", "of_which_eV": {"zero-point": -0.15, "spin–orbit": 0.0}}]}, {"parts": [{"species": "Ti(OMe)4", "name": "tetramethoxotitanium", "spins": {"Ti(OMe)4": "singlet", "Ti(OMe)4⁺": "doublet", "Ti(OMe)4⁻": "doublet"}, "in_ωB97M-V_eV": {"adiabatic ionisation energy": 8.85, "adiabatic electron affinity": 0.5}}, {"species": "Me2S", "name": "dimethyl sulfide", "spins": {"Me2S": "singlet", "Me2S⁺": "doublet"}, "in_ωB97M-V_eV": {"adiabatic ionisation energy": 8.57}, "notes": ["No form of Me2S⁻ was found that holds its electron and lies less than 1 eV above Me2S, in ωB97X-D3(BJ) and without zero-point energy."]}], "thresholds": [{"bond dissociation energy at 0 K": "Ti(OMe)4(SMe2) → Ti(OMe)4 + Me2S", "eV": {"ωB97M-V": 0.31, "PBE0-D3(BJ)": 0.31, "r²SCAN-D4": 0.33, "B2GP-PLYP-D3(BJ)": 0.39}, "agreement": "They agree on its sign, and span 0.08 eV (26% of ωB97M-V's).", "of_which_eV": {"zero-point": -0.06, "spin–orbit": 0.0}}, {"dissociative ionisation": "e⁻ + Ti(OMe)4(SMe2) → Ti(OMe)4⁺ + Me2S + 2 e⁻", "eV": {"ωB97M-V": 9.16, "PBE0-D3(BJ)": 9.0, "r²SCAN-D4": 8.89, "B2GP-PLYP-D3(BJ)": 9.21}, "agreement": "They agree on its sign, and span 0.32 eV (3% of ωB97M-V's).", "of_which_eV": {"zero-point": -0.11, "spin–orbit": 0.0}, "dissociation_energy_of_Ti(OMe)4(SMe2)⁺_into_these_in_ωB97M-V_eV": 1.51}, {"dissociative ionisation": "e⁻ + Ti(OMe)4(SMe2) → Ti(OMe)4 + Me2S⁺ + 2 e⁻", "eV": {"ωB97M-V": 8.88, "PBE0-D3(BJ)": 8.75, "r²SCAN-D4": 8.71, "B2GP-PLYP-D3(BJ)": 8.9}, "agreement": "They agree on its sign, and span 0.19 eV (2% of ωB97M-V's).", "of_which_eV": {"zero-point": -0.1, "spin–orbit": 0.0}, "dissociation_energy_of_Ti(OMe)4(SMe2)⁺_into_these_in_ωB97M-V_eV": 1.22}, {"dissociative attachment": "e⁻ + Ti(OMe)4(SMe2) → Ti(OMe)4⁻ + Me2S", "eV": {"ωB97M-V": -0.19, "PBE0-D3(BJ)": -0.01, "r²SCAN-D4": 0.29, "B2GP-PLYP-D3(BJ)": 0.23}, "agreement": "They disagree on its sign, and span 0.48 eV (253% of ωB97M-V's).", "of_which_eV": {"zero-point": -0.17, "spin–orbit": 0.0}, "dissociation_energy_of_Ti(OMe)4(SMe2)⁻_into_these_in_ωB97M-V_eV": 0.43}, {"ion pair": "e⁻ + Ti(OMe)4(SMe2) → Ti(OMe)4⁻ + Me2S⁺ + e⁻", "eV": {"ωB97M-V": 8.38, "PBE0-D3(BJ)": 8.43, "r²SCAN-D4": 8.67, "B2GP-PLYP-D3(BJ)": 8.75}, "agreement": "They agree on its sign, and span 0.37 eV (4% of ωB97M-V's).", "of_which_eV": {"zero-point": -0.21, "spin–orbit": 0.0}}]}], "notes": ["In ωB97M-V the lowest dissociative ionisation here is e⁻ + Ti(OMe)4(SMe2) → Ti(OMe)3(SMe2)⁺ + OCH3 + 2 e⁻, at 8.87 eV. It's the lowest in the other methods too.", "In ωB97M-V the lowest dissociative attachment here is e⁻ + Ti(OMe)4(SMe2) → Ti(OMe)4⁻ + Me2S, at -0.19 eV. It's the lowest in the other methods too."]}, "structures": [{"species": "Ti(OMe)4(SMe2)", "spin": "singlet", "in_ωB97X-D3(BJ)": {"parts": [{"part": "Ti", "count": 1, "Hirshfeld_charge_e": 0.57}, {"part": "OMe", "count": 1, "distances_Å": {"Ti–O": 1.834}, "Hirshfeld_charge_e": -0.2}, {"part": "OMe", "count": 2, "distances_Å": {"Ti–O": 1.815}, "Hirshfeld_charge_e": -0.19}, {"part": "OMe", "count": 1, "distances_Å": {"Ti–O": 1.805}, "Hirshfeld_charge_e": -0.17}, {"part": "SMe2", "count": 1, "distances_Å": {"Ti–S": 2.742}, "Hirshfeld_charge_e": 0.2}], "angles_degrees": {"O–Ti–O": [99, 100, 116, 121], "O–Ti–S": [79, 81, 82, 178]}, "zero_point_energy_eV": 6.693, "atoms_Å": "Ti 0.000 0.000 0.000; C 0.423 2.847 0.698; O 0.855 1.517 0.577; H -0.594 2.979 0.287; H 1.107 3.523 0.154; H 0.412 3.155 1.760; C -0.379 -2.565 1.598; O -0.429 -1.200 1.292; H 0.541 -3.033 1.202; H -0.398 -2.708 2.693; H -1.245 -3.099 1.168; C -0.206 -0.407 -2.923; O 0.430 -0.561 -1.679; H 0.418 0.206 -3.599; H -1.189 0.084 -2.812; H -0.355 -1.394 -3.396; C -2.906 0.567 0.263; O -1.638 0.683 -0.327; H -3.216 1.533 0.699; H -3.654 0.276 -0.495; H -2.897 -0.194 1.064; C 3.463 0.060 -0.605; S 2.496 -1.062 0.402; C 2.878 -0.448 2.042; H 3.170 1.094 -0.380; H 3.215 -0.167 -1.650; H 4.538 -0.091 -0.435; H 2.599 0.612 2.107; H 2.268 -1.024 2.752; H 3.943 -0.592 2.277"}}, {"species": "Ti(OMe)4(SMe2)⁺", "spin": "doublet", "⟨S²⟩_in_ωB97M-V": 0.75, "starts_relaxed": {"by the learned potential": 39, "by DFT": 4}, "in_ωB97X-D3(BJ)": {"parts": [{"part": "Ti", "count": 1, "Hirshfeld_charge_e": 0.66, "Hirshfeld_spin": 0.01}, {"part": "OMe", "count": 1, "distances_Å": {"Ti–O": 1.786}, "Hirshfeld_charge_e": -0.11, "Hirshfeld_spin": 0.01}, {"part": "OMe", "count": 1, "distances_Å": {"Ti–O": 1.897}, "Hirshfeld_charge_e": -0.07, "Hirshfeld_spin": 0.22}, {"part": "OMe", "count": 1, "distances_Å": {"Ti–O": 1.76}, "Hirshfeld_charge_e": -0.1, "Hirshfeld_spin": 0.0}, {"part": "OMe", "count": 1, "distances_Å": {"Ti–O": 1.744}, "Hirshfeld_charge_e": -0.07, "Hirshfeld_spin": 0.0}, {"part": "SMe2", "count": 1, "distances_Å": {"Ti–S": 3.695}, "Hirshfeld_charge_e": 0.68, "Hirshfeld_spin": 0.75}], "angles_degrees": {"O–Ti–O": [105, 108, 110, 111, 112], "O–Ti–S": [33, 79, 98, 141]}, "zero_point_energy_eV": 6.692, "atoms_Å": "Ti 0.000 0.000 0.000; C 0.900 2.780 0.898; O 0.948 1.406 0.560; H -0.082 3.040 1.326; H 1.079 3.396 0.002; H 1.681 3.002 1.643; C 0.198 -2.795 0.899; O 0.756 -1.483 0.909; H 0.449 -3.322 -0.036; H 0.582 -3.368 1.757; H -0.898 -2.727 0.991; C -0.040 -0.181 -3.109; O 0.228 -0.261 -1.726; H 0.473 0.693 -3.540; H -1.124 -0.085 -3.283; H 0.322 -1.093 -3.607; C -3.090 0.336 0.397; O -1.692 0.135 0.400; H -3.313 1.390 0.625; H -3.504 0.081 -0.591; H -3.552 -0.305 1.162; C 3.474 -0.706 -0.280; S 3.082 -1.674 1.162; C 3.062 -0.447 2.447; H 2.930 0.248 -0.257; H 3.191 -1.294 -1.163; H 4.560 -0.525 -0.287; H 2.351 0.346 2.174; H 2.756 -0.945 3.375; H 4.077 -0.036 2.558"}}, {"species": "Ti(OMe)4(SMe2)⁻", "spin": "doublet", "⟨S²⟩_in_ωB97M-V": 0.75, "starts_relaxed": {"by the learned potential": 39, "by DFT": 3}, "in_ωB97X-D3(BJ)": {"parts": [{"part": "Ti", "count": 1, "Hirshfeld_charge_e": 0.4, "Hirshfeld_spin": 0.89}, {"part": "OMe", "count": 2, "distances_Å": {"Ti–O": 1.954}, "Hirshfeld_charge_e": -0.38, "Hirshfeld_spin": 0.04}, {"part": "OMe", "count": 2, "distances_Å": {"Ti–O": 1.926}, "Hirshfeld_charge_e": -0.37, "Hirshfeld_spin": 0.01}, {"part": "SMe2", "count": 1, "distances_Å": {"Ti–S": 2.733}, "Hirshfeld_charge_e": 0.08, "Hirshfeld_spin": 0.02}], "angles_degrees": {"O–Ti–O": [97, 99, 113, 127], "O–Ti–S": [81, 83, 180]}, "zero_point_energy_eV": 6.583, "atoms_Å": "Ti 0.000 0.000 0.000; C -0.808 2.818 0.564; O 0.074 1.951 -0.075; H -0.275 3.495 1.270; H -1.583 2.279 1.143; H -1.333 3.476 -0.165; C 1.364 -0.602 2.554; O 1.328 -0.754 1.174; H 1.672 -1.546 3.057; H 2.095 0.178 2.866; H 0.380 -0.309 2.977; C -2.035 -0.653 -2.042; O -0.723 -0.784 -1.604; H -2.126 0.100 -2.857; H -2.726 -0.336 -1.232; H -2.424 -1.612 -2.451; C -2.039 -1.393 1.525; O -1.565 -0.142 1.156; H -2.889 -1.312 2.240; H -2.409 -1.985 0.657; H -1.263 -2.019 2.023; C 1.478 1.337 -2.823; S 2.189 0.211 -1.622; C 3.116 1.367 -0.611; H 0.918 2.113 -2.280; H 0.772 0.742 -3.418; H 2.249 1.775 -3.476; H 2.423 2.141 -0.247; H 3.487 0.792 0.248; H 3.961 1.806 -1.166"}}], "run_times": ["ωB97X-D3(BJ) relaxations of a neutral species, with its vibrations, and its single points in four functionals and with spin–orbit coupling, and its ions at that structure, its Hartree–Fock orbitals and its dipole in small fields, in PySCF, 2 runs (25 to 30 atoms): 2,275 to 3,037 s each on 16 vCPUs (AMD EPYC).", "search over the ions' shapes, conformers and spins, with the learned potential OrbMol-v2, 5 runs (5 to 30 atoms): 34 to 328 s each on 4 vCPUs (AMD EPYC).", "ωB97X-D3(BJ) relaxations of a cation, with its vibrations, and its single points in four functionals and with spin–orbit coupling, in PySCF, 2 runs (25 to 30 atoms): 1,225 to 4,299 s each on 16 vCPUs (AMD EPYC).", "ωB97X-D3(BJ) relaxations of an anion, with its vibrations, and its single points in four functionals and with spin–orbit coupling, in PySCF, 2 runs (25 to 30 atoms): 4,141 to 4,884 s each on 16 vCPUs (AMD EPYC).", "search over shapes, conformers and spins, with the learned potential OrbMol-v2 (25 atoms): 152 s on 4 vCPUs (AMD EPYC).", "ωB97X-D3(BJ) relaxations of an anion, with a single point in ωB97M-V, in PySCF (25 atoms): 289 s on 8 vCPUs (AMD EPYC).", "ωB97X-D3(BJ) relaxations of an anion, with its vibrations, and its single points in four functionals and with spin–orbit coupling, in PySCF, 2 runs (21 to 25 atoms): 1,938 to 3,218 s each on 8 vCPUs (AMD EPYC).", "ωB97X-D3(BJ) relaxations of a neutral species, with its vibrations, and its single points in four functionals and with spin–orbit coupling, and its ions at that structure, its Hartree–Fock orbitals and its dipole in small fields, in PySCF, 2 runs (5 to 9 atoms): 64 to 157 s each on 4 vCPUs (AMD EPYC).", "ωB97X-D3(BJ) relaxations of a cation, with its vibrations, and its single points in four functionals and with spin–orbit coupling, in PySCF, 2 runs (5 to 9 atoms): 71 to 149 s each on 4 vCPUs (AMD EPYC).", "ωB97X-D3(BJ) relaxations of an anion, with its vibrations, and its single points in four functionals and with spin–orbit coupling, in PySCF (5 atoms): 70 s on 4 vCPUs (AMD EPYC).", "ωB97X-D3(BJ) relaxations of a neutral species, with its vibrations, and its single points in four functionals and with spin–orbit coupling, and its ions at that structure, its Hartree–Fock orbitals and its dipole in small fields, in PySCF (21 atoms): 1,783 s on 8 vCPUs (AMD EPYC).", "ωB97X-D3(BJ) relaxations of a cation, with its vibrations, and its single points in four functionals and with spin–orbit coupling, in PySCF (21 atoms): 2,317 s on 8 vCPUs (AMD EPYC).", "ωB97X-D3(BJ) relaxations of an anion, in PySCF (9 atoms): 109 s on 4 vCPUs (AMD EPYC)."]}